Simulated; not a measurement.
{"formula": "SrInAs", "space_group": "Pnma", "property": "lattice thermal conductivity", "of": {"temperature_K": 300}, "method": {"name": "the phonons' Boltzmann equation with three-phonon, four-phonon and isotope scattering but none by electrons, and wave-like tunnelling between branches, on forces from r²SCAN+rVV10", "program": "The DFT code, phono3py 4.13 and FourPhonon 1.3, with our own scripts for the force constants", "known_error": "In our test on six metals, against the lattice's part in published calculations that have the electrons' scattering, three came within 15% and three were about 2 to 4 times too high, and four carbides and nitrides that we checked for their high values were 4 to 9 times too high."}, "notes": ["The crystal is taken as perfectly ordered, and any mixing of its elements on one kind of site, as in a solid solution, would usually lower the conductivity, and greatly if their masses differ widely.", "The conductivity is a mean over directions, for the perfect lattice as it is at 0 K, whether or not that survives to this temperature.", "The force constants were fitted to the forces in 118 randomly displaced supercells, without the long-range forces of Born charges, which need a gap.", "The strongest bonds set the cubic forces' share, which says little of a loosely held atom.", "The carriers' medians are weighted by the heat that each mode carries, and that of the free path needn't be the product of the other two. These medians follow whichever modes still carry the heat, so more scattering can raise them.", "Branches are counted from the lowest at each wavevector.", "The phonons' mesh has 637 wavevectors, and a listed mode's share of the heat is that of all its equivalent wavevectors together. The modes nearest Γ also stand for the longer waves that the mesh misses, so their shares, and those of the lowest frequencies, depend on the mesh.", "Tunnelling between branches is in the conductivity, and is left out of the shares of the heat and of the medians.", "The heat capacity and the diffusivity too are the vibrations' alone.", "The supercells' electrons are smeared by 0.2 eV, which weakens any anomaly that comes from the Fermi surface.", "Wavevectors q are in the reciprocal axes of the conventional cell."], "structure": {"cell": {"a": 7.636, "b": 4.829, "c": 9.417}, "sites": [["Sr", "4c", 0.134, 0.25, 0.1635], ["In", "4c", 0.4894, 0.25, 0.9233], ["As", "4c", 0.1481, 0.25, 0.8291]], "relaxed_in": "r²SCAN+rVV10", "starting_structure": "a calculated one from the Alexandria database"}, "values": {"conductivity_W_per_m_K": 1.7, "conductivity_by_axis_W_per_m_K": {"a": 1.2, "b": 2.5, "c": 1.5}, "isotopically_pure_conductivity_W_per_m_K": 1.7, "conductivity_in_100_nm_grains_W_per_m_K": 1.3, "conductivity_by_axis_within_one_100_nm_grain_W_per_m_K": {"a": 0.97, "b": 1.8, "c": 1.1}, "frequency_below_which_heat_is_carried_in_100_nm_grains_cm-1": {"50%": 47, "90%": 103}, "percent_of_heat_by_the_lowest_three_branches_in_100_nm_grains": 51, "lattice_thermal_diffusivity_mm2_per_s": 1.2, "isochoric_heat_capacity_MJ_per_m3_K": 1.39, "heat_carriers": {"median_free_path_nm": 17, "median_speed_km_per_s": 2.0, "median_lifetime_ps": 7.5, "percent_of_heat_capacity_that_carries_half_the_heat": 1.3}, "frequency_below_which_heat_is_carried_cm-1": {"50%": 39, "90%": 93}, "percent_of_heat_by_frequency_cm-1": {"0 to 20": 20, "20 to 40": 32, "40 to 60": 24, "60 to 80": 11, "80 to 100": 4, "100 to 120": 4, "over 120": 4}, "percent_of_heat_by_branch": {"1": 21, "2": 24, "3": 17, "4": 5, "5": 6, "6": 4, "7 to 36": 23}, "modes_that_carry_the_most_heat": [{"branch": 2, "at": "q = (0, 1/13, 0)", "equivalent_wavevectors": 2, "frequency_cm-1": 12, "speed_km_per_s": 2.3, "lifetime_ps": 170, "percent_of_heat": 3.9}, {"branch": 1, "at": "q = (0, 0, 1/7)", "equivalent_wavevectors": 2, "frequency_cm-1": 11, "speed_km_per_s": 2.2, "lifetime_ps": 180, "percent_of_heat": 3.2}, {"branch": 3, "at": "q = (0, 1/13, 0)", "equivalent_wavevectors": 2, "frequency_cm-1": 20, "speed_km_per_s": 3.7, "lifetime_ps": 50, "percent_of_heat": 2.9}, {"branch": 3, "at": "q = (1/7, 0, 0)", "equivalent_wavevectors": 2, "frequency_cm-1": 22, "speed_km_per_s": 3.4, "lifetime_ps": 39, "percent_of_heat": 2.3}, {"branch": 2, "at": "q = (1/7, 1/13, 1/7)", "equivalent_wavevectors": 8, "frequency_cm-1": 21, "speed_km_per_s": 2.1, "lifetime_ps": 33, "percent_of_heat": 2.0}, {"branch": 3, "at": "q = (0, 1/13, 1/7)", "equivalent_wavevectors": 4, "frequency_cm-1": 29, "speed_km_per_s": 3.8, "lifetime_ps": 19, "percent_of_heat": 2.0}, {"branch": 2, "at": "q = (1/7, 1/13, 0)", "equivalent_wavevectors": 4, "frequency_cm-1": 18, "speed_km_per_s": 2.1, "lifetime_ps": 48, "percent_of_heat": 1.7}, {"branch": 2, "at": "q = (0, 0, 1/7)", "equivalent_wavevectors": 2, "frequency_cm-1": 12, "speed_km_per_s": 2.3, "lifetime_ps": 80, "percent_of_heat": 1.6}], "heat_capacity_weighted_anharmonic_linewidth_percent_of_frequency": 2.8, "cubic_forces_at_classical_thermal_displacements_percent_of_harmonic": 22, "four_phonon_percent_of_heat_carrying_phonons_scattering": 10, "tunnelling_percent_of_conductivity": 7}, "ground_state": {"method": "r²SCAN+rVV10", "program": "dft", "energy_above_hull_meV_per_atom": 13, "magnetic_order": "none"}, "notes_on_the_results": {"notes": ["In r²SCAN+rVV10 the crystal has no gap, or one of under 0.1 eV. Heat that electrons carry, which is most of a good metal's, is left out, and so is their scattering of phonons. In our test, InAs, InSb and black phosphorus, whose calculated gaps are under 0.1 eV, came within 13% of their measured conductivities. Cu, TiC and θ-TaN came within 15% of the lattice's part in published calculations that have that scattering, but W was 4 times as high. Al was about 2 to 3.5 times as high as published even without it. TiN, HfN, TaC and NbC, which were checked for their high values, were 4 to 9 times as high as published lattice parts.", "The conductivity would be 12% higher without four-phonon scattering, and 2% lower in the relaxation-time approximation.", "Our own correction for the longest sound waves, which phono3py's mesh samples poorly, gives 11% of the conductivity.", "The grains' walls are taken to scatter every phonon. The conductivity in grains includes 0.12 W/(m K) of tunnelling, which was calculated again with the walls' scattering added to the modes' widths. The values by axis within one grain include tunnelling.", "Tunnelling isn't calculated again for the mean values without four-phonon scattering and with one isotope of each element, but is held at 0.12 W/(m K).", "By the fitted force constants, the lowest optical mode at Γ is 23 cm⁻¹, moving the atoms mostly along b, with 54% of its kinetic energy on In and 38% on As; and the lowest mode of the waves that double the cell, at q = (1/2, 0, 0), is 27 cm⁻¹, moving the atoms mostly along b, with 95% of its kinetic energy on In. Under 40 cm⁻¹ the fit can be off by tens of cm⁻¹, and can hide a weak instability. A mode can be low because its atoms are heavy, so these shares needn't show which atom is held most loosely.", "A separate calculation of its harmonic spectrum, by frozen waves, found no imaginary mode at its own wavevectors."]}, "run_times": {"this_property": ["Drawing of randomly displaced supercells: 1 s on 4 vCPUs (AMD EPYC).", "r²SCAN+rVV10 single point, 122 runs: from 16 s (36 atoms, 18 k-points) to 2.4 min (60 atoms, 40 k-points) on 16 vCPUs (AMD EPYC), summing to 73 min.", "phono3py and FourPhonon, phonon Boltzmann transport with three-phonon scattering and randomly sampled four-phonon processes, after a fit of force constants to given forces (12 atoms, 637 three-phonon q-points): 4.0 min on 16 vCPUs (Intel Xeon).", "Together these used 21 vCPU-hours."]}}